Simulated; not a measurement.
{"formula": "CaSnSiO5", "space_group": "C2/c", "property": "infrared spectrum", "method": {"name": "r²SCAN, from the harmonic vibrations at Γ and the Born charges", "program": "dft", "known_error": "In our tests of r²SCAN on 200 measured infrared and Raman lines of 41 crystals, half of the frequencies were within 1.6% and nine in ten within 7%, soft ones worst, but no intensity was compared with a measurement."}, "notes": ["By symmetry, the optical modes are 9Ag + 12Bg, seen in Raman spectra alone; and 11Au + 13Bu, seen in infrared spectra alone.", "The lines are at their harmonic, transverse frequencies. Stability away from Γ wasn't calculated. Intensities are areas, averaged over directions and for a mole of the formula as it's written. A relative one has the largest as 100, and is null where symmetry forbids the line. Brackets give the direction of the field that is absorbed. Only the main shares of the kinetic energy are given. A line with no motion named may still stretch bonds.", "The values leave out spin–orbit coupling.", "The remaining notes are on the crystal's structure and ground state.", "The gap in r²SCAN is typically 20 to 30% too narrow, by our tests."], "caution": "Some of these results are doubtful; see the notes after them.", "values": {"infrared_active_lines": 24, "strongest_line_cm-1": 866, "its_intensity_km_per_mol": 846, "total_intensity_km_per_mol": 5783, "highest_polar_longitudinal_frequency_cm-1": 1005, "lines": [{"frequency_cm-1": 17, "symmetry": "Bg", "relative_intensity": null, "raman_active": true, "kinetic_energy": "Ca 81%, O 18%"}, {"frequency_cm-1": 48, "symmetry": "Bu (⊥ b)", "relative_intensity": 15, "raman_active": false, "kinetic_energy": "Ca 80%"}, {"frequency_cm-1": 135, "symmetry": "Bu (⊥ b)", "relative_intensity": 4, "raman_active": false, "kinetic_energy": "Sn 56%, O 29%"}, {"frequency_cm-1": 136, "symmetry": "Bg", "relative_intensity": null, "raman_active": true, "kinetic_energy": "O 69%, Ca 16%"}, {"frequency_cm-1": 137, "symmetry": "Au (∥ b)", "relative_intensity": 0, "raman_active": false, "kinetic_energy": "Sn 61%, O 33%"}, {"frequency_cm-1": 167, "symmetry": "Ag", "relative_intensity": null, "raman_active": true, "kinetic_energy": "O 61%, Ca 26%"}, {"frequency_cm-1": 173, "symmetry": "Bg", "relative_intensity": null, "raman_active": true, "kinetic_energy": "O 87%", "motion": "turns SiO₄ groups"}, {"frequency_cm-1": 204, "symmetry": "Bu (⊥ b)", "relative_intensity": 20, "raman_active": false, "kinetic_energy": "O 40%, Sn 38%, Si 16%"}, {"frequency_cm-1": 215, "symmetry": "Bu (⊥ b)", "relative_intensity": 30, "raman_active": false, "kinetic_energy": "Ca 43%, O 42%"}, {"frequency_cm-1": 216, "symmetry": "Bg", "relative_intensity": null, "raman_active": true, "kinetic_energy": "Ca 81%, O 17%"}, {"frequency_cm-1": 237, "symmetry": "Au (∥ b)", "relative_intensity": 4, "raman_active": false, "kinetic_energy": "Sn 60%, O 22%, Ca 18%"}, {"frequency_cm-1": 249, "symmetry": "Bu (⊥ b)", "relative_intensity": 12, "raman_active": false, "kinetic_energy": "O 75%, Sn 20%", "motion": "turns SiO₄ groups"}, {"frequency_cm-1": 252, "symmetry": "Au (∥ b)", "relative_intensity": 13, "raman_active": false, "kinetic_energy": "O 54%, Sn 44%"}, {"frequency_cm-1": 266, "symmetry": "Bu (⊥ b)", "relative_intensity": 20, "raman_active": false, "kinetic_energy": "O 56%, Sn 29%"}, {"frequency_cm-1": 285, "symmetry": "Bg", "relative_intensity": null, "raman_active": true, "kinetic_energy": "O 74%, Si 25%"}, {"frequency_cm-1": 294, "symmetry": "Ag", "relative_intensity": null, "raman_active": true, "kinetic_energy": "Ca 64%, O 35%"}, {"frequency_cm-1": 294, "symmetry": "Bu (⊥ b)", "relative_intensity": 25, "raman_active": false, "kinetic_energy": "O 54%, Si 21%, Sn 17%"}, {"frequency_cm-1": 298, "symmetry": "Bg", "relative_intensity": null, "raman_active": true, "kinetic_energy": "O 70%, Si 25%", "motion": "shifts SiO₄ groups"}, {"frequency_cm-1": 314, "symmetry": "Au (∥ b)", "relative_intensity": 40, "raman_active": false, "kinetic_energy": "O 60%, Ca 17%"}, {"frequency_cm-1": 319, "symmetry": "Ag", "relative_intensity": null, "raman_active": true, "kinetic_energy": "O 81%, Si 17%"}, {"frequency_cm-1": 322, "symmetry": "Au (∥ b)", "relative_intensity": 4, "raman_active": false, "kinetic_energy": "Sn 45%, Ca 35%, O 17%"}, {"frequency_cm-1": 340, "symmetry": "Bu (⊥ b)", "relative_intensity": 13, "raman_active": false, "kinetic_energy": "O 91%", "motion": "turns SiO₄ groups"}, {"frequency_cm-1": 341, "symmetry": "Bg", "relative_intensity": null, "raman_active": true, "kinetic_energy": "O 92%", "motion": "turns SiO₄ groups"}, {"frequency_cm-1": 357, "symmetry": "Ag", "relative_intensity": null, "raman_active": true, "kinetic_energy": "O 100%", "motion": "bends SiO₄ groups"}, {"frequency_cm-1": 414, "symmetry": "Au (∥ b)", "relative_intensity": 13, "raman_active": false, "kinetic_energy": "O 90%", "motion": "bends SiO₄ groups"}, {"frequency_cm-1": 441, "symmetry": "Ag", "relative_intensity": null, "raman_active": true, "kinetic_energy": "O 96%", "motion": "bends SiO₄ groups"}, {"frequency_cm-1": 457, "symmetry": "Au (∥ b)", "relative_intensity": 29, "raman_active": false, "kinetic_energy": "O 90%", "motion": "bends SiO₄ groups"}, {"frequency_cm-1": 486, "symmetry": "Bu (⊥ b)", "relative_intensity": 19, "raman_active": false, "kinetic_energy": "O 62%, Si 33%", "motion": "bends SiO₄ groups"}, {"frequency_cm-1": 509, "symmetry": "Ag", "relative_intensity": null, "raman_active": true, "kinetic_energy": "O 89%"}, {"frequency_cm-1": 527, "symmetry": "Au (∥ b)", "relative_intensity": 11, "raman_active": false, "kinetic_energy": "O 62%, Si 31%", "motion": "bends SiO₄ groups"}, {"frequency_cm-1": 535, "symmetry": "Bg", "relative_intensity": null, "raman_active": true, "kinetic_energy": "O 79%, Si 20%", "motion": "bends SiO₄ groups"}, {"frequency_cm-1": 548, "symmetry": "Bg", "relative_intensity": null, "raman_active": true, "kinetic_energy": "O 78%, Si 21%", "motion": "bends SiO₄ groups"}, {"frequency_cm-1": 551, "symmetry": "Bu (⊥ b)", "relative_intensity": 16, "raman_active": false, "kinetic_energy": "O 70%, Si 24%", "motion": "bends SiO₄ groups"}, {"frequency_cm-1": 561, "symmetry": "Au (∥ b)", "relative_intensity": 20, "raman_active": false, "kinetic_energy": "O 87%"}, {"frequency_cm-1": 568, "symmetry": "Ag", "relative_intensity": null, "raman_active": true, "kinetic_energy": "O 81%, Si 16%", "motion": "bends SiO₄ groups"}, {"frequency_cm-1": 733, "symmetry": "Bg", "relative_intensity": null, "raman_active": true, "kinetic_energy": "O 90%", "motion": "stretches Sn–O"}, {"frequency_cm-1": 792, "symmetry": "Bu (⊥ b)", "relative_intensity": 82, "raman_active": false, "kinetic_energy": "O 88%", "motion": "stretches Sn–O"}, {"frequency_cm-1": 857, "symmetry": "Bg", "relative_intensity": null, "raman_active": true, "kinetic_energy": "O 59%, Si 41%", "motion": "stretches Si–O antisymmetrically"}, {"frequency_cm-1": 860, "symmetry": "Au (∥ b)", "relative_intensity": 36, "raman_active": false, "kinetic_energy": "O 89%", "motion": "stretches Si–O"}, {"frequency_cm-1": 866, "symmetry": "Bu (⊥ b)", "relative_intensity": 100, "raman_active": false, "kinetic_energy": "O 61%, Si 39%", "motion": "stretches Si–O antisymmetrically"}, {"frequency_cm-1": 868, "symmetry": "Ag", "relative_intensity": null, "raman_active": true, "kinetic_energy": "O 84%, Si 16%", "motion": "stretches Si–O"}, {"frequency_cm-1": 895, "symmetry": "Bu (⊥ b)", "relative_intensity": 73, "raman_active": false, "kinetic_energy": "O 64%, Si 35%", "motion": "stretches Si–O antisymmetrically"}, {"frequency_cm-1": 896, "symmetry": "Ag", "relative_intensity": null, "raman_active": true, "kinetic_energy": "O 73%, Si 27%", "motion": "stretches Si–O"}, {"frequency_cm-1": 911, "symmetry": "Au (∥ b)", "relative_intensity": 83, "raman_active": false, "kinetic_energy": "O 67%, Si 33%", "motion": "stretches Si–O antisymmetrically"}, {"frequency_cm-1": 958, "symmetry": "Bg", "relative_intensity": null, "raman_active": true, "kinetic_energy": "O 68%, Si 32%", "motion": "stretches Si–O antisymmetrically"}]}, "structure": {"cell": {"a": 6.696, "b": 8.902, "c": 7.172, "beta": 113.5}, "sites": [["Ca", "4e", 0, 0.3369, 0.25], ["Sn", "4a", 0, 0, 0], ["Si", "4e", 0, 0.6813, 0.25], ["O", "4e", 0, 0.0876, 0.25], ["O", "8f", 0.1093, 0.2131, 0.628], ["O", "8f", 0.1752, 0.4334, 0.9123]], "relaxed_in": "r²SCAN", "starting_structure": "a measured one from the Crystallography Open Database"}, "ground_state": {"method": "r²SCAN", "program": "dft", "energy_above_hull_meV_per_atom": 0, "magnetic_order": "none"}, "notes_on_the_results": {"notes": ["The second strongest line, at 911 cm⁻¹, is 83% as strong as the strongest, so a small error could make them change places.", "The Born charges, as means over directions and each element's atoms, are 2.47 for Ca, 4.12 for Sn, 3.23 for Si and −1.96 for O.", "The lowest vibration at Γ, at 17 cm⁻¹, is too near zero to tell whether the crystal would distort."]}, "run_times": {"this_property": ["r²SCAN DFPT Γ-point phonons, permittivity and Born charges with their ground state (16 atoms, 48 k-points, 48-point k-mesh for the density and further k-points of its own for the field's response): 27 s on 16 vCPUs (AMD EPYC)."]}}